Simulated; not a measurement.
{"formula": "ScIrZn", "space_group": "Cmcm", "property": "Bader charges", "method": {"name": "r²SCAN, with Bader's analysis of the density", "program": "our DFT code", "known_error": "In our tests on over 100 crystals, our DFT code's and VASP's mean charges of an element differed by 0.01 e in the median, and by about 0.3 e at most, in perchlorates, where our DFT code's match a calculation with all the electrons."}, "notes": ["A Bader charge is not an oxidation state: in a salt it's usually smaller, and in an alloy it also counts how the atoms share the space.", "Our own script averages the atoms' charges, and gives any maximum of the density on a bond between two like atoms of a non-metal or metalloid to those atoms.", "Electrons between the atoms, as in an electride, count as an atom's unless the density has a maximum there.", "The values leave out spin–orbit coupling."], "values": {"mean_charges_e": {"Sc": 1.62, "Ir": -1.76, "Zn": 0.14}, "mean_basin_volumes_Å3": {"Sc": 10.8, "Ir": 25.5, "Zn": 13.8}}, "structure": {"cell": {"a": 4.128, "b": 9.208, "c": 5.277}, "sites": [["Sc", "4c", 0, 0.2857, 0.25], ["Ir", "4c", 0, 0.59, 0.25], ["Zn", "4a", 0, 0, 0]], "relaxed_in": "r²SCAN", "starting_structure": "a calculated one, made by putting other elements into a structure from the Materials Project or the Crystallography Open Database and relaxing it with the learned potential PET-OMat"}, "ground_state": {"method": "r²SCAN", "program": "our DFT code", "energy_above_hull_meV_per_atom": 64, "magnetic_order": "none"}, "run_times": {"this_property": ["Our DFT code, r²SCAN single point with Bader charges (6 atoms, 960 k-points): 24 s on 4 vCPUs (AMD EPYC)."]}}